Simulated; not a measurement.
{"title": "CH₃Cl breaking its C–Cl bond, on bare Al(111)", "sort": "an etchant's dissociation", "process": "chemical etching, by neutral molecules or atoms in a vacuum, with no ions, light or solvent", "equation": "the surface + CH₃Cl(g) → CH₃ (on 1 Al) + Cl (on 1 Al)", "notation": "A star marks an atom that is bound to the rest of the solid, a dot a dangling bond, and (g) one molecule or atom in the gas.", "surface": "bare Al(111).", "molecules": ["CH₃Cl, chloromethane"], "series": [{"series": "A molecule breaks one of its bonds on a bare surface (the surface: bare Al(111))", "what_changes": "the etchant", "here": "CH₃Cl"}, {"series": "A molecule breaks one of its bonds on a bare surface (the etchant: CH₃Cl)", "what_changes": "the surface and its site", "here": "bare Al(111)"}], "method": {"slab": "The slab was cut from the bulk crystal, with 4 atomic layers. The lowest 2 are held at the bulk's places. For this record DFT relaxed all but the 32 held atoms of the slab's 64 (Al₆₄), in a periodic cell of 11.28 by 11.28 Å at 120° (1.10 nm²) that is 25 Å high.", "dft": "Plane-wave PAW DFT, with a cutoff of 510 eV (around which the plane waves fade out), a 3×3 mesh of k-points centred on Γ, Gaussian smearing of 0.2 eV and a dipole correction. Each gas is one molecule in a box, at the same cutoff. Structures were converged on r²SCAN+rVV10's own forces, to 0.03 eV/Å unless a doubt says otherwise, by our optimiser, in which a learned potential only chooses the next point. Each energy is then a single point with a search for lower electronic states, magnetic ones included. The values in rev-vdW-DF2 and RPBE are such single points on r²SCAN+rVV10's structures, and not those methods' own minima or saddles. RPBE has no dispersion term, so can put a state that dispersion binds, as it does a large adsorbed molecule, far too high.", "search": "Paths were searched with the potential PET-MAD (PET-MAD-S 1.6, learned from r²SCAN without spin), with D3(BJ) added. From 2 choices of reacting atoms it relaxed 107 poses with the bonds half made, tried to climb from 19 of them to saddles, and drove the bonds from 10 other starts, and found 16 paths, repeats included. The choices were of these sorts: with only Cl drawn to Al; with Cl drawn to Al and C to Al. 3 of the lowest paths were then tried in DFT. The record gives one that runs downhill from the gas if there is one, and otherwise the lowest, preferring those without side reactions. Each saddle has a negative curvature in DFT, and was followed down on both sides. A lower path, or another reaction altogether, may exist. Any barrier between the gas and the path's start wasn't searched for in DFT. Beside those counts, a second search from 40 new starts, with another learned potential, offered DFT no further path. The lowest product was sought from poses of the whole gas, and then by 406 relaxations in another learned potential, with the fragments set down at random sites or as in like cases' products. DFT relaxed 4 of the forms that those searches gave. The times that are listed leave out those searches' runs on the potentials.", "zero_point_terms": "They are harmonic, from the vibrations of 7 atoms at and around the reacting bonds, with all the others held.", "warnings": "The optimiser's points go through the program's interface for dynamics, which can warn of a trajectory's energy whenever the search jumps to an unrelated structure. A real change of electronic state at a given structure shows against its single point, and is then listed as a doubt."}, "known_errors": ["This sort of step hasn't been checked against measurements. Where 17 saddles from the same search were set against experiments, mostly for small molecules on silicon and metals, r²SCAN+rVV10's energy from the gas was off by 0.38 eV on average (70% of their mean size), and too low in 16. In a related check of 14 measured bonds of H, O, Cl and I atoms to metals, r²SCAN+rVV10 overbound by a mean 12% (28% in the four with a halogen), where RPBE erred by 5%.", "In a random 44 steps with a whole barrier, a harder search from another seed moved that by a mean 0.04 eV (3%), and lowered no highest saddle by over 0.05 eV, but in two it found only a barrier 0.3 or 0.5 eV (5 or 48%) higher. Of eight with a partial or stray path, it lowered one by 1.05 eV (75% of those barriers' mean). Of 11 with no barrier, it gave a saddle in one. ", "Energies are electronic ones, extrapolated to no smearing, with no zero-point, thermal or entropy terms and no spin–orbit coupling. They hold for this slab and coverage, and the slab's size wasn't varied for this case."], "reacting_bonds": {"mechanism_searched": "One C–Cl bond parts. The halves were drawn towards open atoms of the surface, but are free to end anywhere, or to part further.", "site_and_mechanism": "with Cl drawn to Al and C to Al", "bonds_to_break": ["Cl69–C65"], "pairs_that_the_search_drew_together": ["Al49–Cl69", "Al50–C65"]}, "outcome": "Two saddles were found on the path.", "values": [{"quantity": "barrier", "definition": "The energy of saddle 1 less that of the path's start. It's the path's largest rise from a minimum to a later saddle.", "eV": {"r²SCAN+rVV10": 0.64, "rev-vdW-DF2": 0.6, "RPBE": 0.69}, "agreement": "The slab's 2 methods with dispersion span 0.04 eV, or 6% of r²SCAN+rVV10's value.", "zero_point_term_to_add_eV": {"r²SCAN+rVV10": -0.1}}, {"quantity": "saddle's energy from the gas", "definition": "The energy of saddle 1 less that of the reactants apart. It's negative where the saddle lies below the gas's level.", "eV": {"r²SCAN+rVV10": 0.38, "rev-vdW-DF2": 0.34, "RPBE": 0.78}, "agreement": "The slab's 2 methods with dispersion agree on the sign, and span 0.04 eV, or 11% of r²SCAN+rVV10's value. RPBE, without dispersion, has the same sign as r²SCAN+rVV10.", "zero_point_term_to_add_eV": {"r²SCAN+rVV10": -0.08}}, {"quantity": "reverse barrier", "definition": "The energy of saddle 1 less that of the path's end. It's the largest such rise on the way back from the path's end.", "eV": {"r²SCAN+rVV10": 2.12, "rev-vdW-DF2": 2.09, "RPBE": 2.0}, "agreement": "The slab's 2 methods with dispersion span 0.03 eV, or 1% of r²SCAN+rVV10's value.", "zero_point_term_to_add_eV": {"r²SCAN+rVV10": -0.03}}, {"quantity": "largest rise", "definition": "Each method's own largest rise from one state to a later one, between the reactants and the products, among the states that it calculated. In r²SCAN+rVV10 it's from the path's start to saddle 1.", "eV": {"r²SCAN+rVV10": 0.64, "rev-vdW-DF2": 0.6, "RPBE": 0.78}, "agreement": "The slab's 2 methods with dispersion span 0.04 eV, or 6% of r²SCAN+rVV10's value.", "zero_point_term_to_add_eV": {"r²SCAN+rVV10": -0.1}}, {"quantity": "adsorption energy", "definition": "The energy of the path's start less that of the reactants apart. It's negative where the gas binds, before it reacts. Only places near the reacting sites were searched.", "eV": {"r²SCAN+rVV10": -0.26, "rev-vdW-DF2": -0.26, "RPBE": 0.09}, "agreement": "The slab's 2 methods with dispersion agree on the sign, and span 0.00 eV, or 0% of r²SCAN+rVV10's value. RPBE, without dispersion, has the opposite sign to r²SCAN+rVV10.", "zero_point_term_to_add_eV": {"r²SCAN+rVV10": 0.02}}, {"quantity": "reaction energy", "definition": "The energy of the path's end less that of the reactants apart. It's negative where the step releases energy. The product is the minimum in which this path ends, and may not be the lowest.", "eV": {"r²SCAN+rVV10": -1.74, "rev-vdW-DF2": -1.75, "RPBE": -1.22}, "agreement": "The slab's 2 methods with dispersion agree on the sign, and span 0.01 eV, or 1% of r²SCAN+rVV10's value. RPBE, without dispersion, has the same sign as r²SCAN+rVV10.", "zero_point_term_to_add_eV": {"r²SCAN+rVV10": -0.05}}], "rate_constants": {"about": "log₁₀ of rates in s⁻¹ over one saddle at one site, by harmonic transition-state theory. Each takes its method's energies, and r²SCAN+rVV10's quantum vibrations of the atoms that the zero-point terms cover, with those under 50 cm⁻¹ raised to that. The spread is that of the methods with dispersion. It isn't the whole error, since tunnelling, other paths, anharmonic motion and the other atoms' entropy are left out. None is given where a barrier is too low for the theory, or from a molecule that the method binds by under 3kT. They haven't been checked against measurements, and aren't rates of growth or etching.", "tables": [{"of": "From the gas over saddle 1. It's for a free site and an ideal gas at 1 Torr, and holds while adsorbed molecules mostly desorb again. None is given where they would mostly fill the site.", "rates": [{"celsius": 25, "log10_per_second": {"r²SCAN+rVV10": -2.4, "rev-vdW-DF2": -1.8, "RPBE": -9.3}, "spread_in_decades": 0.6}, {"celsius": 250, "log10_per_second": {"r²SCAN+rVV10": 0.3, "rev-vdW-DF2": 0.7, "RPBE": -3.6}, "spread_in_decades": 0.4}, {"celsius": 600, "log10_per_second": {"r²SCAN+rVV10": 2.0, "rev-vdW-DF2": 2.2, "RPBE": -0.3}, "spread_in_decades": 0.2}]}, {"of": "From the path's start over saddle 1. The molecule can desorb instead, so this doesn't rank gases by how readily they react.", "rates": [{"celsius": 25, "log10_per_second": {"r²SCAN+rVV10": 3.7, "rev-vdW-DF2": 4.3, "RPBE": null}, "spread_in_decades": 0.6}, {"celsius": 250, "log10_per_second": {"r²SCAN+rVV10": 7.8, "rev-vdW-DF2": 8.1, "RPBE": null}, "spread_in_decades": 0.3}, {"celsius": 600, "log10_per_second": {"r²SCAN+rVV10": 10.1, "rev-vdW-DF2": 10.3, "RPBE": null}, "spread_in_decades": 0.2}]}, {"of": "Backwards from the path's end over saddle 1.", "rates": [{"celsius": 25, "log10_per_second": {"r²SCAN+rVV10": -22.3, "rev-vdW-DF2": -21.8, "RPBE": -20.3}, "spread_in_decades": 0.5}, {"celsius": 250, "log10_per_second": {"r²SCAN+rVV10": -6.9, "rev-vdW-DF2": -6.6, "RPBE": -5.7}, "spread_in_decades": 0.3}, {"celsius": 600, "log10_per_second": {"r²SCAN+rVV10": 1.4, "rev-vdW-DF2": 1.5, "RPBE": 2.0}, "spread_in_decades": 0.1}]}]}, "notes": ["A separate search over sites and conformers found no product of this equation alone that lies more than 0.05 eV below this path's."], "states": {"about": "All of these are r²SCAN+rVV10's, unless a key names another method. An atom's number is its place in the cell, and a bonded neighbour is any atom within about 1.3 times the sum of the covalent radii, which at a saddle can be a mere contact. Energies count from the surface before the step, with any arriving gas far away. An imaginary wavenumber is from DFT's curvature along a direction that the optimiser's model gave, so its size is a lower limit. Stiff vibrations are the harmonic ones above 1300 cm⁻¹, of the atoms around the reacting bonds alone. Bader's charges are left out where their basins were doubtful, and on a slab with covalent bonds between like atoms, where their signs can mislead. Löwdin's are on another scale, and are too positive by the electrons that their orbitals miss, as their mean shows. Atoms' moments are Hirshfeld's. Where a molecule has no bound empty level, its LUMO is a state of its box. The dipole is the whole cell's, and is positive where its positive end is on top.", "in_order": [{"state": "the surface before the step", "is": "a minimum", "bonded_neighbours_Å": {"Al49": "9 Al at 2.82 to 2.83", "Al50": "9 Al at 2.82 to 2.83"}, "loewdin_charges_e": {"Al49": 0.05, "Al50": 0.05, "mean of all atoms": 0.05}, "work_function_eV": 4.14, "dipole_e_Å": 0.0}, {"state": "the arriving gas", "is": "a molecule of CH₃Cl", "lengths_Å": {"Cl69–C65": 1.78}, "stiff_vibrations_per_cm": [1375, 1478, 1480, 3066, 3168, 3169], "bonded_neighbours_Å": {"C65": "H68 1.09, H67 1.09, H66 1.09, Cl69 1.78", "Cl69": "C65 1.78"}, "bader_charges_e": {"C65": 0.17, "Cl69": -0.3}, "loewdin_charges_e": {"C65": -0.39, "Cl69": -0.08, "mean of all atoms": 0.05}, "homo_lumo_gap_eV": {"r²SCAN+rVV10": 7.02}}, {"state": "the path's start", "is": "a minimum", "energy_eV": -0.26, "lengths_Å": {"Cl69–C65": 1.79, "Al49–Cl69": 4.22, "Al50–C65": 4.02}, "stiff_vibrations_per_cm": [1368, 1468, 1470, 3051, 3152, 3167], "bonded_neighbours_Å": {"Al49": "9 Al at 2.82 to 2.83", "Al50": "9 Al at 2.82 to 2.84", "C65": "H68 1.09, H67 1.09, H66 1.09, Cl69 1.79", "Cl69": "C65 1.79"}, "loewdin_charges_e": {"Al49": 0.04, "Al50": 0.07, "C65": -0.39, "Cl69": -0.01, "mean of all atoms": 0.05}, "work_function_eV": 3.8, "dipole_e_Å": 0.21}, {"state": "saddle 1", "is": "a saddle", "energy_eV": 0.38, "lengths_Å": {"Cl69–C65": 2.28, "Al49–Cl69": 3.59, "Al50–C65": 3.92}, "imaginary_wavenumber_per_cm": 392, "stiff_vibrations_per_cm": [1413, 1414, 3101, 3269, 3274], "bonded_neighbours_Å": {"Al49": "9 Al at 2.81 to 2.84", "Al50": "Cl69 2.31, 9 Al at 2.84 to 3.00", "C65": "H68 1.08, H66 1.08, H67 1.08", "Cl69": "Al50 2.31"}, "loewdin_charges_e": {"Al49": 0.06, "Al50": 0.18, "C65": -0.42, "Cl69": -0.14, "mean of all atoms": 0.05}, "moments_muB": {"cell": 0.52, "Al49": 0.0, "Al50": 0.01, "C65": 0.38, "Cl69": 0.05}, "work_function_eV": 3.92, "dipole_e_Å": 0.12}, {"state": "intermediate 1", "is": "a minimum", "energy_eV": -1.65, "lengths_Å": {"Cl69–C65": 3.46, "Al49–Cl69": 3.53, "Al50–C65": 3.78}, "stiff_vibrations_per_cm": [1424, 1426, 3000, 3087, 3104], "bonded_neighbours_Å": {"Al49": "9 Al at 2.77 to 2.85", "Al50": "Cl69 2.20, 9 Al at 2.84 to 3.06", "C65": "H68 1.09, H66 1.09, H67 1.09, Al51 2.00", "Cl69": "Al50 2.20"}, "loewdin_charges_e": {"Al49": 0.08, "Al50": 0.24, "C65": -0.77, "Cl69": -0.32, "mean of all atoms": 0.05}, "work_function_eV": 4.61, "dipole_e_Å": -0.31, "other_bonds_since_the_reactants": "Al50–Cl69 and Al51–C65 formed"}, {"state": "saddle 2", "is": "a saddle", "energy_eV": -1.56, "lengths_Å": {"Cl69–C65": 4.06, "Al49–Cl69": 2.6, "Al50–C65": 3.7}, "imaginary_wavenumber_per_cm": 41, "stiff_vibrations_per_cm": [1430, 1432, 2998, 3084, 3085], "bonded_neighbours_Å": {"Al49": "Cl69 2.60, 9 Al at 2.80 to 2.90", "Al50": "Cl69 2.38, 9 Al at 2.81 to 2.92", "C65": "H68 1.09, H67 1.09, H66 1.09, Al51 2.00", "Cl69": "Al50 2.38, Al49 2.60"}, "loewdin_charges_e": {"Al49": 0.17, "Al50": 0.19, "C65": -0.78, "Cl69": -0.25, "mean of all atoms": 0.05}, "work_function_eV": 4.39, "dipole_e_Å": -0.17, "other_bonds_since_the_reactants": "Al51–C65 formed"}, {"state": "the path's end", "is": "a minimum", "energy_eV": -1.74, "lengths_Å": {"Cl69–C65": 5.62, "Al49–Cl69": 2.19, "Al50–C65": 3.81}, "stiff_vibrations_per_cm": [1430, 1432, 2996, 3087, 3089], "bonded_neighbours_Å": {"Al49": "Cl69 2.19, 9 Al at 2.85 to 3.08", "Al50": "9 Al at 2.78 to 2.87", "C65": "H67 1.09, H68 1.09, H66 1.09, Al51 2.00", "Cl69": "Al49 2.19"}, "loewdin_charges_e": {"Al49": 0.26, "Al50": 0.05, "C65": -0.78, "Cl69": -0.32, "mean of all atoms": 0.05}, "work_function_eV": 4.65, "dipole_e_Å": -0.34, "other_bonds_since_the_reactants": "Al51–C65 formed"}]}, "structures": {"about": "Positions in Å of the reacting groups and the atoms that hold them, with the vacuum along +z. The minima and saddles are r²SCAN+rVV10's. The slab is periodic in its plane, so two bonded atoms may be printed a cell apart.", "the path's start": "Al49 0.00 6.51 12.89; Al50 -1.41 8.96 12.90; Al51 -2.82 11.40 12.88; C65 -2.12 10.41 16.58; H66 -1.58 11.23 16.12; H67 -3.14 10.36 16.20; H68 -2.11 10.49 17.66; Cl69 -1.30 8.88 16.13", "saddle 1": "Al49 0.00 6.51 12.89; Al50 -1.41 8.96 13.12; Al51 -2.82 11.41 12.88; C65 -2.32 10.26 16.70; H66 -1.83 11.17 16.38; H67 -3.32 10.08 16.34; H68 -2.05 9.86 17.67; Cl69 -1.18 8.77 15.41", "saddle 2": "Al49 -0.01 6.51 12.97; Al50 -1.41 8.96 13.01; Al51 -2.83 11.40 13.43; C65 -2.82 11.37 15.43; H66 -1.88 11.76 15.83; H67 -3.63 11.99 15.84; H68 -2.95 10.36 15.81; Cl69 -0.73 7.91 15.04", "the path's end": "Al49 0.00 6.51 13.22; Al50 -1.40 8.97 12.84; Al51 -2.82 11.40 13.39; C65 -2.82 11.41 15.39; H66 -1.93 11.91 15.78; H67 -3.70 11.93 15.78; H68 -2.83 10.39 15.78; Cl69 0.00 6.50 15.42"}, "run_times": ["search for the step's paths with the learned potential PET-MAD and D3(BJ) (69 atoms): 1,489 s on 16 vCPUs (Intel Xeon).", "starts for a second search with the learned potential PET-MAD and D3(BJ) (69 atoms): 452 s on 8 vCPUs (AMD EPYC).", "searches for saddles and their ends with a learned potential, and not DFT (69 atoms): 47 s on one shared H100.", "r²SCAN+rVV10 relaxation, with the learned potential PET-MAD choosing the steps, 7 runs (64 to 69 atoms): 91 to 225 s each on 16 vCPUs (AMD EPYC 9755, Intel Xeon, Intel Xeon 6975P-C, Intel Xeon Platinum 8488C).", "r²SCAN+rVV10 single point, with a search for lower electronic states, 15 runs (64 to 69 atoms): 106 to 1,153 s each on 16 vCPUs (AMD EPYC, AMD EPYC 9755, AMD EPYC 9R45, Intel Xeon, Intel Xeon 6975P-C).", "r²SCAN+rVV10 relaxation of a molecule in the DFT code, with the learned potential PET-MAD choosing the steps (5 atoms): 14 s on 8 vCPUs (AMD EPYC).", "r²SCAN+rVV10 single point of a molecule in the DFT code, with a search for lower electronic states (5 atoms): 18 s on 8 vCPUs (AMD EPYC).", "r²SCAN+rVV10 search for saddles and their ends in the DFT code, with the learned potential PET-MAD choosing the steps, 2 runs (69 atoms): 967 to 18,319 s each on 16 vCPUs (AMD EPYC, Intel Xeon).", "rev-vdW-DF2 single point of a molecule in the DFT code, with a search for lower electronic states (5 atoms): 15 s on 8 vCPUs (AMD EPYC).", "RPBE single point of a molecule in the DFT code, with a search for lower electronic states (5 atoms): 9 s on 8 vCPUs (AMD EPYC).", "rev-vdW-DF2 single point, with a search for lower electronic states (64 atoms): 165 s on 16 vCPUs (Intel Xeon).", "RPBE single point, with a search for lower electronic states (64 atoms): 128 s on 16 vCPUs (Intel Xeon).", "rev-vdW-DF2 single points on 5 structures in the DFT code, with a search for lower electronic states (69 atoms): 793 s on 16 vCPUs (AMD EPYC).", "RPBE single points on 5 structures in the DFT code, with a search for lower electronic states (69 atoms): 530 s on 16 vCPUs (AMD EPYC).", "r²SCAN+rVV10 force constants by finite differences in the DFT code, 6 runs (64 to 69 atoms): 80 to 898 s each on 16 vCPUs (AMD EPYC, AMD EPYC 9755, Intel Xeon).", "r²SCAN+rVV10 force constants by finite differences in the DFT code (5 atoms): 63 s on 8 vCPUs (AMD EPYC)."]}